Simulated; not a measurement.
{"formula": "Au5Zn8", "space_group": "I-43m", "property": "surface energy and work function", "of": {"face": "(1 0 0)", "terminations": ["Au, with 2 Zn at 0.39 Å beneath it as cut", "Au2Zn4, with Au2Zn4 at 1.20 Å beneath it as cut"]}, "method": {"name": "r²SCAN on a slab", "program": "dft", "known_error": "In our r²SCAN tests, work functions were 0.2 eV too low on average and up to 0.7 (37 faces of 16 crystals), and five elements' mean surface energies within 21% of measurement; compounds' are untested."}, "notes": ["The surface stress is rough: in our test on one face of a metal, it went from 0.8 to 1.9 N/m with the mesh and the thickness.", "The cut breaks 37.0 Au–Zn (2.61 to 3.29 Å), 13.9 Zn–Zn (2.74 to 2.86 Å) and 6.9 Au–Au (2.91 Å) bonds per nm², for the two new faces together.", "The slab's two sides differ, so its energy and stress are their means, and any pair of numbers is in the order of the terminations.", "The slab is bare and stoichiometric. A learned potential (PET-OMat) chose its cut and starting positions, from which r²SCAN relaxed it, with its middle held. A reconstruction may have been missed, and no other thickness was tried.", "The values leave out spin–orbit coupling."], "caution": "Some of these results are doubtful; see the notes after them.", "structure": {"cell": {"a": 9.304}, "sites": [["Au", "8c", 0.1894, 0.1894, 0.1894], ["Au", "12e", 0.3517, 0, 0], ["Zn", "8c", 0.3936, 0.3936, 0.3936], ["Zn", "24g", 0.1836, 0.1836, 0.4735]], "relaxed_in": "r²SCAN", "starting_structure": "a measured one from the Crystallography Open Database", "slab": {"atoms": 78, "thickness_A": 14.0, "surface_cell": {"a": 9.3, "b": 9.3, "gamma": 90.0}}}, "values": {"mean_surface_energy_J_per_m2": 1.0, "work_function_eV": [4.62, 4.4], "mean_tensile_surface_stress_averaged_over_directions_N_per_m": 0.8, "outer_atoms_move_out_from_slab_middle_A": [{"Au": -0.18}, {"Au": -0.28, "Zn": -0.44}]}, "ground_state": {"method": "r²SCAN", "program": "dft", "energy_above_hull_meV_per_atom": 26, "magnetic_order": "none"}, "notes_on_the_results": {"notes": ["Relaxing forms new Zn–Zn bonds of 2.54 Å in place of severed ones.", "It moves Zn atoms by up to 1.4 Å, so the values are of a face that has rearranged, and may no longer end as it was cut.", "Another cut of this face gives 0.93 J/m², as the mean of its two sides.", "Another cut of this face gives 0.96 J/m², as the mean of its two sides.", "Another cut of this face gives 1.02 J/m²."]}, "run_times": {"this_property": ["The learned potential PET-OMat, first guess at the structure, which DFT may not use (26 atoms): 12 s on 4 vCPUs (AMD EPYC).", "The learned potential PET-OMat, screening and relaxations of candidate slabs, 5 runs: from 2.3 min (at most 112 atoms, 1 face) to 9.1 min (at most 112 atoms, 5 faces) on 16 vCPUs, summing to 29 min.", "r²SCAN relaxation in a fixed cell, 8 runs (cell with vacuum): from 61 s (52 atoms, 25 k-points, 5 steps) to 4.0 min (78 atoms, 15 k-points, 10 steps) on 16 vCPUs (AMD EPYC), summing to 19 min.", "r²SCAN single point, 11 runs: from 72 s (52 atoms, 49 k-points, cell with vacuum) to 6.0 min (78 atoms, 36 k-points, cell with vacuum) on 16 vCPUs, summing to 34 min.", "Together these used 22 vCPU-hours.", "These runs were for 8 cuts of its faces together."]}}